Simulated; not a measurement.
{"title": "PH₃(g) → PH₂* + H*, at two bonded surface atoms (bare Ga and bare N) on GaN(10-10)", "sort": "dissociative adsorption", "process": "epitaxy on GaN from the vapour, or its doping, pretreatment or contamination", "equation": "PH₃(g) → PH₂* + H*", "surface": "GaN(10-10): the unreconstructed m-plane. It is clean. The site is two bonded surface atoms (Ga and N), which are bare. In the equation, * marks a group on the surface.", "molecules": ["phosphine"], "series": [{"series": "dissociative adsorption, as the reaction changes (crystal: GaN; face: (10-10); cover of the other sites: none; at two bonded surface atoms (bare Ga and bare N))", "what_changes": "the reaction", "here": "PH₃(g) → PH₂* + H*"}, {"series": "dissociative adsorption, as the face changes (reaction: PH₃(g) → PH₂* + H*; crystal: GaN; cover of the other sites: none)", "what_changes": "the face", "here": "(10-10), at two bonded surface atoms (bare Ga and bare N)"}, {"series": "dissociative adsorption, as the crystal changes (reaction: PH₃(g) → PH₂* + H*; face: (10-10); cover of the other sites: none; site: two bonded surface atoms)", "what_changes": "the crystal", "here": "GaN, at two bonded surface atoms (bare Ga and bare N)"}, {"series": "dissociative adsorption, as the site changes (reaction: PH₃(g) → PH₂* + H*; crystal: GaN; face: (10-10); cover of the other sites: none)", "what_changes": "the site", "here": "at two bonded surface atoms (bare Ga and bare N)"}], "method": {"slab": "The slab has 6 atomic layers, and was built at the bulk's r²SCAN+rVV10 lattice constants. Its lowest two layers are held, as is the underside's ending of H. The top's reconstruction and cover were chosen, and weren't tested against others. For this record DFT relaxed all but the 48 held atoms of the slab's 112 (Ga₄₈N₄₈H₁₆), in a periodic cell of 12.71 by 10.35 Å at 90° (1.32 nm²) that is 25 Å high.", "dft": "Plane-wave PAW DFT in our DFT code, with a cutoff of 510 eV (around which the plane waves fade out), a 2×2 mesh of k-points shifted from Γ by 0.5 and 0.5 of a step, Gaussian smearing of 0.02 eV and a dipole correction. Each gas is one molecule in a box, at the same cutoff. Structures were converged on r²SCAN+rVV10's own forces, to 0.03 eV/Å unless a doubt says otherwise, by our optimiser, in which a learned potential only chooses the next point. Each energy is then a single point with a search for lower electronic states, magnetic ones included. The values in HSE06-D3(BJ), rev-vdW-DF2, RPBE and ωB97M-V are such single points on r²SCAN+rVV10's structures, and not those methods' own minima or saddles. RPBE has no dispersion term, so can put a state that dispersion binds, as it does a large adsorbed molecule, far too high.", "search": "Paths were searched with the potential PET-MAD (PET-MAD-S 1.6, learned from r²SCAN without spin), with D3(BJ) added. From 2 choices of reacting atoms it relaxed 108 poses with the bonds half made, tried to climb from 16 of them to saddles, and drove the bonds from 10 other starts, and found 14 paths, repeats included. The choices were of these sorts: PH₂ goes to the Ga atom and H to the N atom; PH₂ goes to the N atom and H to the Ga atom. 3 of the lowest paths were then tried in DFT. The record gives one that runs downhill from the gas if there is one, and otherwise the lowest, preferring those without side reactions. Each saddle has a negative curvature in DFT, and was followed down on both sides. A lower path, or another reaction altogether, may exist. Any barrier between the gas and the path's start wasn't searched for in DFT.", "zero_point_terms": "They are harmonic, from the vibrations of 10 atoms at and around the reacting bonds, with all the others held. Each is for r²SCAN+rVV10's own states, and needn't suit a method whose value is between others.", "warnings": "The optimiser's points go through the program's interface for dynamics, which can warn of a trajectory's energy whenever the search jumps to an unrelated structure. A real change of electronic state at a given structure shows against its single point, and is then listed as a doubt."}, "known_errors": ["This sort of step missed our check against measurements. Against 3 measured activation energies of hydrides' and HCl's sticking on Si(001) and Ge(001), with zero-point terms added and the lowest of our mechanisms for each, r²SCAN+rVV10 was off by 0.33 eV on average (98% of their mean size), and too low in each. On the same structures the error was 0.26 eV (77%) in HSE06-D3(BJ), 0.21 eV (62%) in rev-vdW-DF2, 0.19 eV (57%) in RPBE. An apparent activation energy of sticking is only a rough measure of the saddle's energy from the gas.", "In 94 random steps of this kind, a second search with two to four times the tries found a path more than 0.1 eV lower, or one with no barrier, in 6, where barriers averaged 1.0 eV. Six slower ones hadn't ended, and neither search can find a mechanism that wasn't among its routes.", "On our structures, mostly of non-metals, VASP's single points repeated 133 of r²SCAN+rVV10's barriers to 0.008 eV on average (1% of their mean size), and 159 reaction energies to 0.012 eV (1%). A finer k-mesh moved such values by under 0.01 eV on average (under 1%), and by 0.17 eV at most.", "Energies are electronic ones, extrapolated to no smearing, with no zero-point, thermal or entropy terms and no spin–orbit coupling. They hold for this slab and coverage, and the slab's size wasn't varied for this case."], "reacting_bonds": {"site_and_mechanism": "PH₂ goes to the Ga atom and H to the N atom", "bonds_to_form": ["P113–Ga2", "H114–N6"], "bonds_to_break": ["P113–H114"]}, "outcome": "One saddle was found on the path.", "values": [{"quantity": "barrier", "definition": "The energy of the saddle less that of the path's start.", "eV": {"r²SCAN+rVV10": 0.85, "HSE06-D3(BJ)": 0.87, "rev-vdW-DF2": 0.81, "RPBE": 0.77, "ωB97M-V": 1.03}, "agreement": "The slab's 4 methods with dispersion span 0.22 eV, or 26% of r²SCAN+rVV10's value.", "zero_point_term_to_add_eV": {"r²SCAN+rVV10": -0.1}}, {"quantity": "saddle's energy from the gas", "definition": "The energy of the saddle less that of the reactants apart. It's negative where the saddle lies below the gas's level.", "eV": {"r²SCAN+rVV10": -0.19, "HSE06-D3(BJ)": -0.26, "rev-vdW-DF2": -0.1, "RPBE": 0.36, "ωB97M-V": 0.05}, "agreement": "The slab's 4 methods with dispersion disagree on the sign, and span 0.31 eV, or 163% of r²SCAN+rVV10's value. RPBE, without dispersion, has the opposite sign to r²SCAN+rVV10.", "zero_point_term_to_add_eV": {"r²SCAN+rVV10": -0.01}}, {"quantity": "reverse barrier", "definition": "The energy of the saddle less that of the path's end.", "eV": {"r²SCAN+rVV10": 2.19, "HSE06-D3(BJ)": 2.29, "rev-vdW-DF2": 2.09, "RPBE": 2.11, "ωB97M-V": 2.47}, "agreement": "The slab's 4 methods with dispersion span 0.38 eV, or 17% of r²SCAN+rVV10's value.", "zero_point_term_to_add_eV": {"r²SCAN+rVV10": -0.15}}, {"quantity": "adsorption energy", "definition": "The energy of the path's start less that of the reactants apart. It's negative where the gas binds, before it reacts. Only places near the reacting sites were searched.", "eV": {"r²SCAN+rVV10": -1.04, "HSE06-D3(BJ)": -1.13, "rev-vdW-DF2": -0.92, "RPBE": -0.42, "ωB97M-V": -0.99}, "agreement": "The slab's 4 methods with dispersion agree on the sign, and span 0.21 eV, or 20% of r²SCAN+rVV10's value. RPBE, without dispersion, has the same sign as r²SCAN+rVV10.", "zero_point_term_to_add_eV": {"r²SCAN+rVV10": 0.09}}, {"quantity": "reaction energy", "definition": "The energy of the path's end less that of the reactants apart. It's negative where the step releases energy. The product is the minimum in which this path ends, and may not be the lowest.", "eV": {"r²SCAN+rVV10": -2.38, "HSE06-D3(BJ)": -2.54, "rev-vdW-DF2": -2.19, "RPBE": -1.76, "ωB97M-V": -2.42}, "agreement": "The slab's 4 methods with dispersion agree on the sign, and span 0.35 eV, or 15% of r²SCAN+rVV10's value. RPBE, without dispersion, has the same sign as r²SCAN+rVV10.", "zero_point_term_to_add_eV": {"r²SCAN+rVV10": 0.15}}], "rate_constants": {"about": "log₁₀ of rates in s⁻¹ over one saddle at one site, by harmonic transition-state theory. Each takes its method's energies, and r²SCAN+rVV10's quantum vibrations of the atoms that the zero-point terms cover, with those under 50 cm⁻¹ raised to that. The spread is that of the methods with dispersion. It isn't the whole error, since tunnelling, other paths, anharmonic motion and the other atoms' entropy are left out. None is given where a barrier is too low for the theory, or from a molecule that the method binds by under 3kT. They haven't been checked against measurements, and aren't rates of growth or etching.", "tables": [{"of": "From the gas over the saddle. It's for a free site and an ideal gas at 1 Torr, and holds while adsorbed molecules mostly desorb again. None is given where they would mostly fill the site.", "rates": [{"celsius": 700, "log10_per_second": {"r²SCAN+rVV10": 3.6, "HSE06-D3(BJ)": 4.0, "rev-vdW-DF2": 3.2, "RPBE": 0.8, "ωB97M-V": 2.4}, "spread_in_decades": 1.6}, {"celsius": 900, "log10_per_second": {"r²SCAN+rVV10": 3.6, "HSE06-D3(BJ)": 3.9, "rev-vdW-DF2": 3.2, "RPBE": 1.2, "ωB97M-V": 2.6}, "spread_in_decades": 1.3}, {"celsius": 1100, "log10_per_second": {"r²SCAN+rVV10": 3.6, "HSE06-D3(BJ)": 3.8, "rev-vdW-DF2": 3.3, "RPBE": 1.6, "ωB97M-V": 2.7}, "spread_in_decades": 1.1}]}, {"of": "From the path's start over the saddle. The molecule can desorb instead, so this doesn't rank gases by how readily they react.", "rates": [{"celsius": 700, "log10_per_second": {"r²SCAN+rVV10": 9.2, "HSE06-D3(BJ)": 9.1, "rev-vdW-DF2": 9.4, "RPBE": 9.6, "ωB97M-V": 8.2}, "spread_in_decades": 1.2}, {"celsius": 900, "log10_per_second": {"r²SCAN+rVV10": 9.9, "HSE06-D3(BJ)": 9.8, "rev-vdW-DF2": 10.0, "RPBE": 10.2, "ωB97M-V": 9.1}, "spread_in_decades": 0.9}, {"celsius": 1100, "log10_per_second": {"r²SCAN+rVV10": 10.4, "HSE06-D3(BJ)": 10.3, "rev-vdW-DF2": 10.5, "RPBE": null, "ωB97M-V": 9.7}, "spread_in_decades": 0.8}]}, {"of": "Backwards from the path's end over the saddle.", "rates": [{"celsius": 700, "log10_per_second": {"r²SCAN+rVV10": 2.5, "HSE06-D3(BJ)": 2.0, "rev-vdW-DF2": 3.0, "RPBE": 2.9, "ωB97M-V": 1.0}, "spread_in_decades": 2.0}, {"celsius": 900, "log10_per_second": {"r²SCAN+rVV10": 4.3, "HSE06-D3(BJ)": 3.9, "rev-vdW-DF2": 4.8, "RPBE": 4.7, "ωB97M-V": 3.1}, "spread_in_decades": 1.7}, {"celsius": 1100, "log10_per_second": {"r²SCAN+rVV10": 5.6, "HSE06-D3(BJ)": 5.3, "rev-vdW-DF2": 6.0, "RPBE": 6.0, "ωB97M-V": 4.6}, "spread_in_decades": 1.4}]}]}, "states": {"about": "All of these are r²SCAN+rVV10's, unless a key names another method. An atom's number is its place in the cell, and a bonded neighbour is any atom within about 1.3 times the sum of the covalent radii, which at a saddle can be a mere contact. Energies count from the surface before the step, with any arriving gas far away. An imaginary wavenumber is from DFT's curvature along a direction that the optimiser's model gave, so its size is a lower limit. Stiff vibrations are the harmonic ones above 1300 cm⁻¹, of the atoms around the reacting bonds alone. A slab's gap and edges are those of the whole thin slab at its k-points, surface states and underside included, so they aren't the material's own. Those points omit Γ, so they can overstate even the slab's gap, and serve only to compare states. Where a molecule has no bound empty level, its LUMO is a state of its box. The dipole is the whole cell's, and is positive where its positive end is on top.", "in_order": [{"state": "the surface before the step", "is": "a minimum", "bonded_neighbours_Å": {"Ga2": "N6 1.81, N22 1.90, N23 1.90", "N6": "Ga2 1.81, Ga26 1.88, Ga27 1.88"}, "bader_charges_e": {"Ga2": 1.55, "N6": -1.59}, "gap_eV": {"r²SCAN+rVV10": 2.66, "HSE06-D3(BJ)": 3.49}, "band_edges_from_the_vacuum_eV": {"r²SCAN+rVV10": {"highest_filled": -5.93, "lowest_empty": -3.26}, "HSE06-D3(BJ)": {"highest_filled": -6.32, "lowest_empty": -2.84}}, "dipole_e_Å": 0.14}, {"state": "the arriving gas", "is": "a molecule of PH₃", "lengths_Å": {"P113–H114": 1.42}, "stiff_vibrations_per_cm": [2395, 2403, 2405], "bonded_neighbours_Å": {"P113": "H114 1.42, H115 1.42, H116 1.42", "H114": "P113 1.42"}, "bader_charges_e": {"P113": 1.52, "H114": -0.51}, "homo_lumo_gap_eV": {"r²SCAN+rVV10": 6.77, "HSE06-D3(BJ)": 6.92}}, {"state": "the path's start", "is": "a minimum", "energy_eV": -1.04, "lengths_Å": {"P113–Ga2": 2.49, "H114–N6": 3.99, "P113–H114": 1.42}, "stiff_vibrations_per_cm": [2405, 2476, 2498], "bonded_neighbours_Å": {"Ga2": "N6 1.84, N23 1.94, N22 1.95, P113 2.49", "N6": "Ga2 1.84, Ga26 1.87, Ga27 1.87", "P113": "H116 1.40, H115 1.40, H114 1.42, Ga2 2.49", "H114": "P113 1.42"}, "bader_charges_e": {"Ga2": 1.56, "N6": -1.62, "P113": 1.64, "H114": -0.52, "sum over the atoms from the gas": 0.16}, "gap_eV": {"r²SCAN+rVV10": 2.51, "HSE06-D3(BJ)": 3.34}, "dipole_e_Å": 0.62}, {"state": "the saddle", "is": "a saddle", "energy_eV": -0.19, "lengths_Å": {"P113–Ga2": 2.4, "H114–N6": 1.65, "P113–H114": 1.54}, "angles_deg": {"H114–P113–Ga2": 71, "P113–H114–N6": 122}, "imaginary_wavenumber_per_cm": 1063, "stiff_vibrations_per_cm": [1718, 2388, 2466], "bonded_neighbours_Å": {"Ga2": "N6 1.91, N22 1.92, N23 1.93, P113 2.40", "N6": "Ga27 1.89, Ga26 1.89, Ga2 1.91", "P113": "H116 1.41, H115 1.42, H114 1.54, Ga2 2.40", "H114": "P113 1.54"}, "bader_charges_e": {"Ga2": 1.54, "N6": -1.58, "P113": 0.96, "H114": 0.11, "sum over the atoms from the gas": 0.08}, "gap_eV": {"r²SCAN+rVV10": 2.67, "HSE06-D3(BJ)": 3.48}, "dipole_e_Å": 0.48}, {"state": "the path's end", "is": "a minimum", "energy_eV": -2.38, "lengths_Å": {"P113–Ga2": 2.32, "H114–N6": 1.02, "P113–H114": 3.27}, "stiff_vibrations_per_cm": [2351, 2392, 3450], "bonded_neighbours_Å": {"Ga2": "N23 1.97, N22 1.97, N6 1.98, P113 2.32", "N6": "H114 1.02, Ga26 1.94, Ga27 1.94, Ga2 1.98", "P113": "H115 1.42, H116 1.43, Ga2 2.32", "H114": "N6 1.02"}, "bader_charges_e": {"Ga2": 1.44, "N6": -1.48, "P113": 0.69, "H114": 0.36, "sum over the atoms from the gas": 0.04}, "gap_eV": {"r²SCAN+rVV10": 2.68, "HSE06-D3(BJ)": 3.49}, "dipole_e_Å": 0.06}]}, "structures": {"about": "Positions in Å of the reacting groups and the atoms that hold them, with the vacuum along +z. The slab is periodic in its plane, so two bonded atoms may be printed a cell apart. The minima and saddles are r²SCAN+rVV10's.", "the path's start": "Ga2 4.77 2.66 13.83; N6 4.77 4.50 13.91; N22 3.18 1.91 12.99; N23 6.35 1.91 12.99; Ga26 3.20 5.11 13.09; Ga27 6.33 5.12 13.09; P113 4.73 1.39 15.98; H114 4.73 2.17 17.15; H115 3.61 0.58 16.21; H116 5.79 0.51 16.26", "the saddle": "Ga2 4.76 2.62 13.83; N6 4.77 4.53 13.90; N22 3.18 1.91 12.99; N23 6.35 1.91 12.99; Ga26 3.18 5.13 13.06; Ga27 6.35 5.13 13.07; P113 4.79 2.95 16.21; H114 4.57 4.31 15.52; H115 4.16 2.40 17.35; H116 6.13 3.02 16.65", "the path's end": "Ga2 4.78 2.52 14.03; N6 4.76 4.49 13.87; N22 3.20 1.93 12.99; N23 6.33 1.93 12.99; Ga26 3.14 5.12 13.02; Ga27 6.39 5.12 13.02; P113 4.72 1.88 16.26; H114 4.77 4.82 14.83; H115 5.84 1.02 16.14; H116 5.50 2.99 16.69"}, "run_times": ["relaxations with the learned potential PET-MAD and D3(BJ) (112 atoms): 22 s on 8 vCPUs (Intel Xeon).", "search for the step's paths with the learned potential PET-MAD and D3(BJ) (116 atoms): 2,689 s on 16 vCPUs (AMD EPYC).", "r²SCAN+rVV10 relaxation in our DFT code, with the learned potential PET-MAD choosing the steps, 2 runs (112 to 116 atoms): 55 to 96 s each on 16 vCPUs (AMD EPYC).", "r²SCAN+rVV10 single point in our DFT code, with a search for lower electronic states, 5 runs (112 to 116 atoms): 89 to 306 s each on 16 vCPUs (AMD EPYC, Intel Xeon).", "r²SCAN+rVV10 relaxation of a molecule in our DFT code, with the learned potential PET-MAD choosing the steps, 2 runs (4 atoms): 12 to 22 s each on 8 vCPUs (AMD EPYC).", "r²SCAN+rVV10 single point of a molecule in our DFT code, with a search for lower electronic states (4 atoms): 16 s on 8 vCPUs (AMD EPYC).", "r²SCAN+rVV10 search for saddles and their ends in our DFT code, with the learned potential PET-MAD choosing the steps (116 atoms): 1,122 s on 16 vCPUs (AMD EPYC).", "rev-vdW-DF2 single point of a molecule in our DFT code, with a search for lower electronic states (4 atoms): 9 s on 8 vCPUs (AMD EPYC).", "RPBE single point of a molecule in our DFT code, with a search for lower electronic states (4 atoms): 6 s on 8 vCPUs (AMD EPYC).", "HSE06-D3(BJ) single point of a molecule in our DFT code, with a search for lower electronic states (4 atoms): 10 s on 8 vCPUs (AMD EPYC).", "ωB97M-V single point of a molecule in our DFT code, with a search for lower electronic states (4 atoms): 29 s on 8 vCPUs (AMD EPYC).", "rev-vdW-DF2 single point in our DFT code, with a search for lower electronic states (112 atoms): 70 s on 16 vCPUs (AMD EPYC).", "RPBE single point in our DFT code, with a search for lower electronic states (112 atoms): 53 s on 16 vCPUs (AMD EPYC).", "HSE06-D3(BJ) single point in our DFT code, with a search for lower electronic states (112 atoms): 26 s on one H200.", "ωB97M-V single point in our DFT code, with a search for lower electronic states (112 atoms): 59 s on one H200.", "rev-vdW-DF2 single points on 3 structures in our DFT code, with a search for lower electronic states (116 atoms): 396 s on 16 vCPUs (AMD EPYC).", "RPBE single points on 3 structures in our DFT code, with a search for lower electronic states (116 atoms): 411 s on 16 vCPUs (Intel Xeon).", "HSE06-D3(BJ) single points on 3 structures in our DFT code, with a search for lower electronic states (116 atoms): 2,586 s on 16 vCPUs (Intel Xeon).", "ωB97M-V single points on 3 structures in our DFT code, with a search for lower electronic states (116 atoms): 13,620 s on 16 vCPUs (Intel Xeon).", "r²SCAN+rVV10 force constants by finite differences in our DFT code, 4 runs (112 to 116 atoms): 382 to 3,500 s each on 16 vCPUs (AMD EPYC, Intel Xeon).", "r²SCAN+rVV10 force constants by finite differences in our DFT code (4 atoms): 36 s on 8 vCPUs (AMD EPYC)."]}